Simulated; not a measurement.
{"formula": "RbClO4", "space_group": "F-43m", "property": "electric field gradients and quadrupole couplings", "method": {"name": "r²SCAN", "program": "dft", "known_error": "In our tests on 74 crystals, 83 quadrupole couplings of various elements lay typically 10% from the measured ones, and within 25% four times in five, though small ones can be far off."}, "notes": ["The gradients are for atoms at rest. Vzz is the tensor's principal value of largest size. A coupling is the size of eQVzz/h, for the isotope's tabulated quadrupole moment Q (Stone, IAEA, INDC(NDS)-0833, 2021).", "The remaining notes are on the crystal's structure and ground state.", "A real form can lie above another if it is made at high pressure or temperature. DFT can also misrank two forms, as r²SCAN puts rutile above anatase, and hcp Co above bcc.", "The gap in r²SCAN is typically 20 to 30% too narrow, by our tests."], "structure": {"cell": {"a": 7.614}, "sites": [["Rb", "4a", 0, 0, 0], ["Cl", "4b", 0.5, 0.5, 0.5], ["O", "16e", 0.39, 0.39, 0.39]], "relaxed_in": "r²SCAN", "starting_structure": "a calculated one from the Materials Project"}, "values": {"sites": {"Rb": {"Vzz_1e21_V_per_m2": 0.0}, "Cl": {"Vzz_1e21_V_per_m2": 0.0}, "O": {"Vzz_1e21_V_per_m2": 19.4, "asymmetry": 0.0, "Vzz_axis": "along ⟨111⟩ (towards a neighbouring Cl)", "isotope": "17O", "quadrupole_coupling_size_MHz": 12.0, "highest_NQR_line_MHz": 3.6}}}, "ground_state": {"method": "r²SCAN", "program": "dft", "energy_above_hull_meV_per_atom": 53, "magnetic_order": "none"}, "notes_on_the_results": {"notes": ["Among the atoms of O, Vzz lies along 4 different directions.", "By Löwdin's projections, O's p orbital along the axis of Vzz holds 1.30 electrons, and the two across it 1.79 each on average. These counts move charge from anions to cations, so they compare only between sites with like neighbours, and to about 0.03 electron. In our tests such counts followed large changes of a gradient, but not always those of about 10%.", "The remaining notes are on the crystal's structure and ground state.", "Another structure of this formula, a measured one (COD 5910290) in space group Pnma, lies 35 meV per atom below the crystal."]}, "run_times": {"this_property": ["r²SCAN single point with electric field gradients (6 atoms, 7×7×7 k-mesh): 4 s on 4 vCPUs (AMD EPYC).", "r²SCAN single point (6 atoms, 7×7×7 k-mesh): 4 s on 4 vCPUs (AMD EPYC).", "Together these used 32 vCPU-seconds."]}}